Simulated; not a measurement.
{"formula": "AlTaO4", "space_group": "Cmmm", "property": "spin–orbit splittings at the band edges", "method": {"name": "r²SCAN with spin–orbit coupling", "program": "dft", "known_error": "In our tests on 11 semiconductors with no atom heavier than tellurium, r²SCAN's split-off energies were typically 5% under the measured ones (in Carrier and Wei, arXiv:cond-mat/0403409), while its gaps are usually too narrow, and its spin splittings have had only one test against measurement (Sakano et al., arXiv:1205.3005)."}, "notes": ["The bands, and so the gap, were made self-consistent with spin–orbit coupling, with no atom moved.", "The crystal has an inversion, which with time reversal keeps every level twofold, so no band's spins are split.", "The remaining notes are on the crystal's structure and ground state.", "The gap in r²SCAN is typically 20 to 30% too narrow, by our tests."], "structure": {"cell": {"a": 6.38, "b": 6.497, "c": 2.987}, "sites": [["Al", "2a", 0, 0, 0], ["Ta", "2c", 0.5, 0, 0.5], ["O", "4h", 0.1917, 0, 0.5], ["O", "4i", 0, 0.2987, 0]], "relaxed_in": "r²SCAN", "starting_structure": "a calculated one from the Alexandria database"}, "values": {"r²SCAN_gap_without_the_coupling_eV": 2.41, "r²SCAN_gap_with_the_coupling_eV": 2.41, "valence_top_at": "Γ", "conduction_bottom_at": "Γ", "valence_spin_splitting_meV": 0, "valence_spin_splitting_coefficient_α_eV_Å": 0, "conduction_spin_splitting_meV": 0, "conduction_spin_splitting_coefficient_α_eV_Å": 0}, "ground_state": {"method": "r²SCAN", "program": "dft", "energy_above_hull_meV_per_atom": 57, "magnetic_order": "none"}, "notes_on_the_results": {"notes": ["Without the coupling, neither edge is a threefold level that lies clear of the other bands, so no split-off energy is given.", "The remaining notes are on the crystal's structure and ground state.", "The crystal lies 57 meV per atom above another structure of this formula, a measured one (COD 9004254) in space group Pbcn."]}, "run_times": {"this_property": ["r²SCAN+SOC single point with band energies (6 atoms, 144 k-points, with a search for the band edges over many further k-points): 5 s on 16 vCPUs (AMD EPYC)."]}}